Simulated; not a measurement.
{"formula": "Ca2CdTeO6", "space_group": "P2_1/c", "property": "refractive index and optical absorption", "method": {"name": "r²SCAN by independent particles, moved to HSE06's gap, without excitons, local fields, phonons or spin–orbit coupling", "program": "dft", "known_error": "In our tests on 54 crystals with direct gaps over 1.2 eV, it missed the refractive index measured below the gap by 3% on average, while Abbe numbers were about a quarter too high, and absorption near the edge was often only half the measured."}, "notes": ["If p, d or f levels of Te form a band edge, spin–orbit coupling mixes them, which can brighten a weak or forbidden transition, though not one that parity forbids, and can shrink the spread between polarisations.", "The onsets share the error of HSE06's gap. In our tests on 31 oxides and halides of Zn, Cd, Ga, In, Ge, Sn or Sb, HSE06's gap was nearly always narrower than the measured one, by 0.55 eV on average.", "The remaining notes are on the crystal's structure and ground state.", "The gap in r²SCAN is typically 20 to 30% too narrow, by our tests."], "values": {"refractive_index_at_long_wavelengths": 1.91, "electronic_permittivity": 3.64, "refractive_index_at_589_nm": 1.94, "refractive_index_at_589_nm_by_polarisation": {"at 20° from c": 1.93, "at 14° from a": 1.95, "along b": 1.95}, "birefringence_at_long_wavelengths": 0.015, "birefringence_at_589_nm": 0.015, "abbe_number": 35, "onset_of_direct_absorption_at_1_per_μm_eV": 4.45, "onset_above_band_gap_eV": 0.68, "onset_of_direct_absorption_at_10_per_μm_eV": 4.84, "direct_absorption_at_589_nm_per_μm": 0, "efficiency_of_an_ideal_solar_cell_0.5_μm_thick_by_direct_absorption_percent": 0.0}, "structure": {"cell": {"a": 5.541, "b": 5.798, "c": 9.644, "beta": 124.38}, "sites": [["Ca", "4e", 0.2279, 0.058, 0.7452], ["Cd", "2a", 0, 0, 0], ["Te", "2d", 0.5, 0, 0.5], ["O", "4e", 0.1656, 0.1772, 0.4503], ["O", "4e", 0.2608, 0.7247, 0.4296], ["O", "4e", 0.3885, 0.0547, 0.2733]], "relaxed_in": "r²SCAN", "starting_structure": "a calculated one from the Open Quantum Materials Database"}, "ground_state": {"method": "r²SCAN", "program": "dft", "energy_above_hull_meV_per_atom": 0, "magnetic_order": "none"}, "notes_on_the_results": {"notes": ["Every transition is moved up by 0.98 eV, which makes the least direct gap 3.77 eV, as in HSE06. That is also its band gap.", "The transition across r²SCAN's least direct gap, at Γ, is forbidden or nearly so: its Kane energy 2|p|²/m is under 0.01 eV. The first transition at that point whose mean Kane energy is 1 eV or more lies 0.70 eV higher.", "Direct absorption that is under 1 per μm, but can still matter in a thick piece, begins at the least direct gap of 3.77 eV.", "Some polarisation reaches 1 per μm at 4.38 eV, and at 4.59 eV all of them do, a spread of 0.20 eV. The first polarisation lies perpendicular to the ab plane and the last at 5° from a, 85° apart.", "Up to 11 eV, the mean ε₂, smoothed, has peaks of 1.9 at 6.1 eV and 5.3 at 9.3 eV."]}, "run_times": {"this_property": ["HSE06 single point with band energies (20 atoms, 36 k-points, bands at 7 k-points): 33 s on 16 vCPUs (AMD EPYC).", "r²SCAN single point with independent-particle optics, 2 runs (20 atoms, 72 k-points): 27 s (1 k-point for the optics, 51 empty bands) and 9.1 min (77 empty bands) on 4 vCPUs (AMD EPYC).", "Together these used 47 vCPU-minutes."]}}